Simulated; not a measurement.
{"formula": "MgMnRh2", "space_group": "P4/mmm", "property": "orbital make-up of the electronic states", "method": {"name": "r²SCAN, with Löwdin's projections of the states", "program": "our DFT code", "known_error": "In our tests on 61 crystals, our DFT code and VASP agreed within 0.05 eV on a centre and 1 point on a share nine times in ten, but another choice of orbitals often changes a share by 10 to 60% of itself, and typically moves a centre by 0.1 eV, or by 0.3 for an early metal's d and 0.7 for a metal's p."}, "notes": ["Our DFT code projects the states on free atoms' orbitals, made orthogonal by Löwdin's method, and our own script averages over energy, so counts and shares are approximate.", "A shell's centre is the mean energy of the middle 80% of its filled states, over all its element's atoms, and its marks are the means around their 10% and 90% points. Its count includes its share of the bonds, so a formally empty shell has one too.", "Energies are from the Fermi level, and states are counted down to −12 eV. A shell may have gaps between its marks, so its centre is a mean and needn't be a level. Weight in a distant band can pull a mark far out, and the centre too.", "Densities of states are of both spins, and are converged to about 5%, except beside narrow peaks and in dips. Those at the Fermi level are averaged over about 0.1 eV, so beside a steep edge they take in its tail.", "The rest of the states lies in shells that aren't named, such as most elements' outer s, or in no orbital, as between the atoms. Most metals' empty p shells aren't projected on, so their neighbours' counts and shares take in part of that weight.", "The remaining notes are on the crystal's structure and ground state.", "r²SCAN can give a metal moments that are too large, or that the real one lacks, and can choose the wrong order."], "caution": "The crystal's structure or ground state is in some doubt; see the notes after the results.", "structure": {"cell": {"a": 3.051, "c": 6.135}, "sites": [["Mg", "1a", 0, 0, 0], ["Mn", "1b", 0, 0, 0.5], ["Rh", "2h", 0.5, 0.5, 0.2599]], "relaxed_in": "r²SCAN", "starting_structure": "a calculated one from the Open Quantum Materials Database"}, "values": {"filled_shells": {"Mn 3d": {"electrons_per_atom": 5.5, "centre_eV": -2.7, "lower_mark_eV": -4.4, "upper_mark_eV": -0.8}, "Rh 4d": {"electrons_per_atom": 8.6, "centre_eV": -2.28, "lower_mark_eV": -4.1, "upper_mark_eV": -0.7}}, "states_at_the_fermi_level_per_eV_per_atom": 0.59, "mean_states_per_eV_per_atom_in_ranges_from_the_fermi_level": {"−1.5 to 0 eV": 1.27, "−0.3 to 0 eV": 0.67, "0 to 0.3 eV": 0.5, "0 to 1.5 eV": 0.34}, "shares_at_the_fermi_level_percent": {"Rh 4d": 63, "Mn 3d": 18, "the rest": 19}, "states_at_the_fermi_level_per_eV_per_atom_of_its_element": {"Mn 3d": 0.43, "Rh 4d": 0.74}}, "ground_state": {"method": "r²SCAN", "program": "our DFT code", "energy_above_hull_meV_per_atom": 0, "magnetic_order": "antiferromagnetic"}, "notes_on_the_results": {"notes": ["Within 1.5 eV of the Fermi level the density of states, per eV and atom and averaged over about 0.1 eV, is highest (2.18) at −1.40 eV. Within 1.5 eV of the Fermi level it is lowest (0.19) at +1.15 eV.", "The remaining notes are on the crystal's structure and ground state.", "In its magnetic order, a distortion shifts atoms by up to 0.02 Å, which is averaged out in the structure that is given."]}, "run_times": {"this_property": ["Our DFT code, r²SCAN single point with density of states (16 atoms, 200 k-points, 1,500-point k-mesh for the density of states, spin-polarised): 66 s on 16 vCPUs (AMD EPYC)."]}}